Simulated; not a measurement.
{"formula": "Zr2TiZn2", "space_group": "Cmmm", "property": "relaxed structure and formation energy", "method": {"name": "r²SCAN", "program": "dft", "known_error": "On alloys and other crystals with few anions or none in our tests, it missed measured formation enthalpies by 0.05 eV per atom and volumes by 1.5% on average. Its competing phases and elements may have used any of our builds. Put on one zero, their energies agreed within 0.13 meV per atom in nine of ten, but about one magnetic run in fifty ended in another state."}, "notes": ["A learned potential took the relaxation's first steps, and DFT finished it. No distortion of lower symmetry was looked for, except any that an order of spins or orbitals brings, so the crystal may be unstable against one.", "The hull is built from a list of measured and predicted phases of these elements, in the same method. Most of those were relaxed by a learned potential and then loosely by DFT, which in a few left the potential's cell as it was.", "In our tests the cohesive energies of 22 transition metals missed by 0.4 eV per atom on average, and a compound carries its elements' errors in proportion.", "The states at the Fermi level are averaged over about 0.1 eV.", "The formation energy is relative to ω-Zr (lower in r²SCAN than its usual form), ω-Ti (lower in r²SCAN than its usual form) and hcp Zn.", "Our list of phases has no other structure of this formula, so none was compared.", "r²SCAN can give a metal moments that are too large, or that the real one lacks, and can choose the wrong order."], "structure": {"cell": {"a": 4.123, "b": 13.994, "c": 3.261}, "sites": [["Zr", "4i", 0, 0.1174, 0], ["Ti", "2c", 0.5, 0, 0.5], ["Zn", "4j", 0, 0.2998, 0.5]], "relaxed_in": "r²SCAN", "before_relaxation": {"source": "a calculated one from the Alexandria database", "space_group": "Cmmm", "cell": {"a": 4.243, "b": 14.168, "c": 3.121}, "sites": [["Zr", "4i", 0, 0.1116, 0], ["Ti", "2c", 0.5, 0, 0.5], ["Zn", "4j", 0, 0.2996, 0.5]]}}, "values": {"formation_energy_eV_per_atom": -0.178, "energy_above_hull_meV_per_atom": 80, "cohesive_energy_eV_per_atom": 3.98, "band_gap_eV": 0.0, "states_at_fermi_level_per_eV_per_atom": 0.94, "unenhanced_sommerfeld_coefficient_mJ_per_K2_per_mol_of_atoms": 2.21, "density_g_per_cm3": 6.37, "volume_Å3_per_atom": 18.81, "magnetic_order": "antiferromagnetic", "kind_of_order_is_decided_in_this_method": true, "net_moment_μB_per_formula_unit": 0.0, "dimensions_of_bonding": 3, "is_polar": false, "nearest_neighbours_Å": {"Zn–Zn": 2.49, "Ti–Zn": 2.8, "Zr–Zn": 2.87}, "neighbours": {"Zr": "6 Zn (4 at 2.87 and 2 at 3.03 Å), 4 Ti at 3.10 Å and 3 Zr (2 at 3.26 and 1 at 3.28 Å)", "Ti": "2 Zn at 2.80 Å (180° apart), 8 Zr at 3.10 Å and 2 Ti at 3.26 Å [cuboctahedron]", "Zn": "2 Zn at 2.49 Å (112° apart), 1 Ti at 2.80 Å and 6 Zr (4 at 2.87 and 2 at 3.03 Å)"}, "lowest_mixture_of_other_formulas": [{"formula": "ZrZn", "space_group": "Pm-3m", "share_of_atoms": 0.8, "formation_energy_eV_per_atom": -0.322, "structure_is_from": "the Materials Project"}, {"formula": "Ti", "share_of_atoms": 0.2}], "energy_above_that_mixture_meV_per_atom": 80}, "run_times": {"relaxation_and_ground_state": ["The learned potential PET-MAD, first guess at the structure, which DFT may not use (5 atoms): 11 s on 4 vCPUs (AMD EPYC).", "r²SCAN single point, 10 runs: from 5 s (5 atoms, 96 k-points, spin-polarised) to 20 s (10 atoms, 240 k-points, spin-polarised, light settings) on 4 vCPUs (AMD EPYC), summing to 2.2 min.", "r²SCAN single point, 6 runs (spin-polarised): from 7 s (10 atoms, 288 k-points, light settings) to 43 s (20 atoms, 160 k-points, light settings) on 16 vCPUs, summing to 2.5 min.", "r²SCAN relaxation, 2 runs (spin-polarised, 5 steps): 12 s (5 atoms, 432 k-points) and 28 s (10 atoms, 196 k-points) on 16 vCPUs (Intel Xeon).", "r²SCAN single point with band energies (10 atoms, 480 k-points, bands at 356 k-points, spin-polarised): 84 s on 16 vCPUs (Intel Xeon).", "Together these used 83 vCPU-minutes."]}}